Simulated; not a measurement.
{"formula": "YOF", "space_group": "Pnma", "property": "band gap under pressure", "method": {"name": "r²SCAN, from cells of slightly less and more volume with the shape and atoms relaxed, at 0 K", "program": "dft", "known_error": "In our tests of r²SCAN on nine mostly stiff crystals without moments, the gap's dE/d ln V was on average 1.0 eV from the measured one and its dE/dP 7 meV per GPa, though a soft crystal's error per GPa can be many times that."}, "notes": ["The remaining notes are on the crystal's structure and ground state.", "The gap in r²SCAN is typically 20 to 30% too narrow, by our tests."], "caution": "Some of these results are doubtful; see the notes after them.", "structure": {"cell": {"a": 7.617, "b": 3.798, "c": 5.41}, "sites": [["Y", "4c", 0.128, 0.25, 0.2118], ["O", "4c", 0.3605, 0.25, 0.4831], ["F", "4c", 0.3939, 0.25, 0.9834]], "relaxed_in": "r²SCAN", "starting_structure": "a calculated one from the Open Quantum Materials Database"}, "values": {"gap_slope_with_pressure_meV_per_GPa": 21.1, "gap_slope_with_log_volume_eV": -3.17, "least_direct_gap_slope_with_log_volume_eV": null, "hydrostatic_bulk_modulus_GPa": 151}, "ground_state": {"method": "r²SCAN", "program": "dft", "energy_above_hull_meV_per_atom": 13, "band_gap_eV": 6.01, "magnetic_order": "none"}, "notes_on_the_results": {"notes": ["With 2% less and more volume (steps of 0.02 in ln V), and the shape and atoms relaxed, the pressure changes by +3.15 and −2.87 GPa, which is a bulk modulus of 151 GPa. Each 1% of volume changes a by 0.36%, b by 0.29% and c by 0.36%.", "The r²SCAN gap changes by +63 meV when squeezed and by −64 meV when stretched, so dE/d ln V is −3.17 eV and dE/dP is 21.1 meV per GPa.", "The least direct gap changes by +59 meV when squeezed and by −95 meV when stretched. Those make no single slope. The squeezed side alone gives a dE/d ln V of −2.94 eV and the stretched side −4.77, and neither counts as a result.", "The remaining notes are on the crystal's structure and ground state.", "The crystal lies 13 meV per atom above another structure of this formula, a measured one (COD 2106385) in space group R-3m."]}, "run_times": {"this_property": ["r²SCAN relaxation in a fixed cell, 6 runs (12 atoms, 240 k-points): from 6 s (1 step) to 11 s (3 steps) on 16 vCPUs (AMD EPYC), summing to 53 s.", "r²SCAN single point with band energies, 3 runs (12 atoms, 60 k-points): from 9 s (bands at 61 k-points) to 10 s (bands at 62 k-points) on 4 vCPUs (AMD EPYC), summing to 28 s.", "Together these used 16 vCPU-minutes."]}}